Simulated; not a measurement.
{"formula": "ZnFe2O4", "space_group": "R3m", "property": "band gap", "method": {"name": "HSE06, without phonons or spin–orbit coupling", "program": "dft", "known_error": "In our tests on 44 magnetic insulators of 3d metals, HSE06 missed the measured gap, mostly an edge of absorption, by 0.7 eV on average, and was usually too wide."}, "notes": ["The least direct gap is taken within one spin.", "Excitations within a partly filled d shell can absorb light far below this gap.", "Coordinates of k are in the reciprocal axes of the conventional cell.", "The remaining notes are on the crystal's structure and ground state.", "r²SCAN+U can choose the wrong magnetic order, or give one to a crystal that really has none."], "structure": {"cell": {"a": 5.965, "c": 14.586}, "sites": [["Zn", "3a", 0, 0, 0], ["Zn", "3a", 0, 0, 0.377], ["Fe", "3a", 0, 0, 0.6214], ["Fe", "9b", 0.1686, 0.8314, 0.8316], ["O", "3a", 0, 0, 0.2411], ["O", "3a", 0, 0, 0.7537], ["O", "9b", 0.1556, 0.8444, 0.0891], ["O", "9b", 0.1733, 0.8267, 0.5767]], "relaxed_in": "r²SCAN+U (U = 2.5 eV on Fe)", "starting_structure": "a calculated one from the Materials Project"}, "values": {"band_gap_eV": 2.72, "gap_type": "between opposite spins", "valence_top_at": "Γ", "conduction_bottom_at": "Γ", "least_direct_gap_eV": 3.13, "least_direct_gap_at": "zone-boundary point k = (0, 0.5, 1)", "sizes_of_the_largest_moments_within_atomic_spheres_μB": {"Fe": 4.01, "O": 0.33}}, "measured": ["Measured on ZnFe2O4 (spinel, Fd-3m): band gap 1.9 eV.", "Measured on ZnFe2O4 (Fd-3m): band gap 1.9 eV (approximate value).", "Measured on ZnFe2O4 (Fd-3m): optical gap 1.92 eV.", "Measured on ZnFe2O4 (Fd-3m): ordered moment 3 μB (single crystal, for Fe, 6 K, single-crystal neutron diffraction).", "Measured on ZnFe2O4 (spinel, Fd-3m): smallest direct gap 2.33 eV (ceramic, optical, partially inverted spinel, diffuse reflectance).", "Measured on ZnFe2O4 (spinel, Fd-3m): smallest direct gap 2.3 eV (optical)."], "ground_state": {"method": "r²SCAN+U", "program": "dft", "energy_above_hull_meV_per_atom": 18, "band_gap_eV": 1.79, "magnetic_order": "ferrimagnetic"}, "notes_on_the_results": {"notes": ["The valence top is in the majority spin, and the conduction bottom in the other.", "The remaining notes are on the crystal's structure and ground state.", "The crystal lies 18 meV per atom above another structure of this formula, one from the Materials Project in space group Fd-3m."]}, "run_times": {"this_property": ["HSE06 single point (14 atoms, 4×4×4 k-mesh, spin-polarised): 25 s on 16 vCPUs (AMD EPYC)."]}}